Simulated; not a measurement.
{"material": "amorphous Fe₆₁B₂₁P₁₈", "nominal_atomic_percent": {"B": 21.0, "Fe": 61.0, "P": 18.0}, "how_its_cells_were_made": "The learned potential PET-OMat-S 1.0 cooled 4 melts of about 100 atoms (starting temperature 2100 to 2300 K) at 59 to 64 K/ps, with its pressure corrected to DFT's, to 45% of their starting temperature, and then to 300 K in a few ps. VASP, in r²SCAN at one k-point, with collinear spin from a ferromagnetic start, then relaxed each glass's atoms and volume at 0 K. So fast a quench leaves more disorder than a real glass has, and the composition may really crystallise or unmix.", "cell": "Number 3 of 4. One cell's values scatter about the glass's.", "atoms_in_the_cell": {"B": 20, "Fe": 60, "P": 18}, "structure": {"method": "A learned potential's quench, relaxed in r²SCAN by VASP.", "cubic_cell_side_angstrom": 10.032, "positions_angstrom": {"B": [[3.34, 2.79, 6.45], [8.05, 0.91, 0.42], [8.14, 9.94, 9.0], [3.24, 2.22, 2.5], [2.98, 1.12, 8.86], [8.33, 6.74, 7.78], [0.45, 8.75, 5.54], [0.64, 7.9, 9.46], [0.43, 4.07, 7.66], [5.98, 9.02, 2.2], [2.54, 2.67, 9.57], [2.01, 2.1, 5.57], [1.2, 1.35, 9.29], [5.4, 0.55, 1.83], [1.19, 5.9, 7.1], [6.4, 1.61, 0.78], [3.2, 5.53, 0.09], [3.91, 3.87, 9.9], [7.63, 2.39, 6.99], [6.2, 3.64, 7.71]], "Fe": [[3.38, 0.59, 6.68], [8.41, 9.0, 1.65], [4.81, 5.42, 8.77], [7.69, 1.36, 5.24], [6.31, 9.55, 0.15], [1.65, 2.34, 7.58], [1.74, 1.5, 1.22], [1.94, 9.45, 8.53], [9.57, 1.42, 1.95], [6.98, 8.2, 3.76], [3.34, 0.16, 2.54], [1.4, 5.2, 3.27], [9.33, 1.66, 8.33], [8.16, 3.0, 0.76], [5.56, 2.04, 6.41], [8.83, 9.75, 6.92], [7.53, 5.56, 9.81], [9.37, 9.26, 3.93], [8.99, 5.31, 2.22], [2.36, 6.9, 8.71], [1.27, 5.88, 0.8], [4.63, 4.42, 6.3], [1.88, 8.16, 3.67], [6.82, 8.68, 7.68], [4.33, 8.36, 8.24], [6.8, 1.63, 8.73], [7.35, 0.87, 2.67], [4.73, 7.51, 3.23], [2.35, 8.11, 6.28], [9.61, 2.85, 6.06], [3.81, 2.23, 4.49], [8.46, 7.99, 9.32], [2.43, 4.53, 8.3], [5.07, 8.11, 5.81], [6.0, 3.59, 9.95], [5.32, 2.64, 2.32], [0.0, 9.89, 10.02], [1.98, 8.35, 0.91], [3.26, 6.16, 4.72], [5.47, 4.65, 3.8], [6.75, 7.11, 1.53], [1.41, 2.64, 3.62], [9.26, 5.35, 6.53], [0.5, 3.36, 9.66], [8.27, 3.94, 8.26], [4.75, 5.16, 1.49], [4.21, 1.63, 0.5], [0.53, 6.7, 5.03], [4.36, 7.4, 0.62], [0.18, 7.74, 7.39], [8.2, 7.45, 5.79], [1.57, 0.33, 4.68], [5.43, 0.17, 4.02], [9.95, 5.78, 8.88], [7.99, 3.27, 3.44], [6.55, 5.95, 7.18], [4.27, 2.7, 8.26], [2.59, 3.82, 1.37], [1.74, 4.27, 5.75], [7.23, 4.08, 5.73]], "P": [[2.79, 6.77, 2.25], [8.82, 7.17, 3.38], [9.36, 6.96, 0.9], [9.54, 4.62, 4.46], [6.9, 4.64, 1.93], [6.18, 7.26, 9.25], [3.39, 4.14, 3.45], [0.86, 9.62, 2.28], [3.85, 6.49, 6.95], [3.55, 9.23, 4.65], [3.59, 9.55, 0.01], [9.54, 1.45, 4.16], [5.34, 0.27, 7.73], [0.94, 0.34, 6.77], [6.21, 6.35, 4.93], [0.33, 3.63, 1.8], [6.09, 2.49, 4.35], [6.97, 9.41, 5.58]]}}, "density": {"method": "The volume that VASP's r²SCAN gave after the learned potential's quench.", "known_error": "Against 31 measured amorphous metals it was 3% high on average, and its root-mean-square error in a change was 9%.", "g_per_cm3": 6.78}}